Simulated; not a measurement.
{"formula": "InNbF6", "space_group": "Fm-3m", "property": "electric field gradients and quadrupole couplings", "method": {"name": "r²SCAN", "program": "dft", "known_error": "In our tests on 74 crystals, 83 quadrupole couplings of various elements lay typically 10% from the measured ones, and within 25% four times in five, though small ones can be far off."}, "notes": ["The gradients are for atoms at rest. Vzz is the tensor's principal value of largest size.", "Spin–orbit coupling is left out, which can move the gradients at and beside In. In our tests it moved some heavy elements' by next to nothing, and Bi's in Bi₂Se₃ by over half.", "The remaining notes are on the crystal's structure and ground state.", "The gap of a halide in r²SCAN is typically 25 to 35% too narrow, by our tests."], "values": {"sites": {"In": {"Vzz_1e21_V_per_m2": 0.0}, "Nb": {"Vzz_1e21_V_per_m2": 0.0}, "F": {"Vzz_1e21_V_per_m2": 4.39, "asymmetry": 0.0, "Vzz_axis": "along ⟨100⟩ (towards a neighbouring Nb)"}}}, "structure": {"cell": {"a": 9.357}, "sites": [["In", "4a", 0, 0, 0], ["Nb", "4b", 0.5, 0.5, 0.5], ["F", "24e", 0.2963, 0, 0]], "relaxed_in": "r²SCAN", "starting_structure": "a calculated one from the Alexandria database"}, "ground_state": {"method": "r²SCAN", "program": "dft", "energy_above_hull_meV_per_atom": 32, "magnetic_order": "none"}, "notes_on_the_results": {"notes": ["Among the atoms of F, Vzz lies along 3 different directions.", "By Löwdin's projections, F's p orbital along the axis of Vzz holds 1.80 electrons, and the two across it 1.87 each on average. These counts move charge from anions to cations, so they compare only between sites with like neighbours, and to about 0.03 electron. In our tests an imbalance of under 0.2 electron followed the gradient poorly.", "The remaining notes are on the crystal's structure and ground state.", "The crystal lies 32 meV per atom above another structure of this formula, one from our own calculations in space group P2/c."]}, "run_times": {"this_property": ["r²SCAN single point with electric field gradients (8 atoms, 6×6×6 k-mesh): 5 s on 4 vCPUs (AMD EPYC).", "r²SCAN single point (8 atoms, 6×6×6 k-mesh): 7 s on 4 vCPUs (AMD EPYC).", "Together these used 48 vCPU-seconds."]}}